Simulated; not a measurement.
{"formula": "Y4Al2O9", "space_group": "P2_1/c", "property": "point defect", "of": {"defect": "Mg on Al's site", "site": ["Al", "4e", 0.3459, 0.6777, 0.886]}, "method": {"name": "HSE06 supercell at one k-point, with the atoms held where r²SCAN left them after a search in PBEsol, and corrected for its size", "program": "VASP 6.6.1, with our DFT code for the band gap and the permittivities, and pydefect 0.10.1 for the correction", "known_error": "Only two deep acceptors' levels were checked, which were 0.06 and 0.13 eV deeper than measured; it binds localised holes less deeply than our study in r²SCAN, by up to 2 eV in the widest gaps."}, "notes": ["This Mg has no valence electron left to give once the defect's charge is −1, so at +1 the further holes are on the host's atoms. Only the nearest neighbours are listed, so longer bonds may be left out.", "The remaining notes are on the crystal's structure and ground state.", "The gap in r²SCAN is typically 20 to 30% too narrow, by our tests."], "caution": "Some of these results are doubtful; see the notes after them.", "values": {"host_band_gap_eV": 6.04, "stable_charges": [1, -1], "transition_levels": [{"charges": "+1/-1", "above_valence_band_eV": 1.15, "below_conduction_band_eV": 4.89}]}, "structure": {"cell": {"a": 7.373, "b": 10.47, "c": 11.136, "beta": 108.53}, "sites": [["Y", "4e", 0.0232, 0.0956, 0.3064], ["Y", "4e", 0.1624, 0.621, 0.5845], ["Y", "4e", 0.3394, 0.1272, 0.9382], ["Y", "4e", 0.476, 0.6098, 0.2146], ["Al", "4e", 0.217, 0.1798, 0.6277], ["Al", "4e", 0.3459, 0.6777, 0.886], ["O", "4e", 0.0738, 0.2349, 0.4807], ["O", "4e", 0.0777, 0.506, 0.3932], ["O", "4e", 0.2115, 0.0171, 0.653], ["O", "4e", 0.2107, 0.7366, 0.2526], ["O", "4e", 0.2309, 0.2387, 0.2687], ["O", "4e", 0.304, 0.5185, 0.8389], ["O", "4e", 0.3628, 0.731, 0.0378], ["O", "4e", 0.4334, 0.2391, 0.6163], ["O", "4e", 0.436, 0.5074, 0.608]], "relaxed_in": "r²SCAN", "starting_structure": "a measured one from the Crystallography Open Database"}, "ground_state": {"method": "r²SCAN", "program": "our DFT code", "energy_above_hull_meV_per_atom": 20, "magnetic_order": "none"}, "notes_on_the_results": {"notes": ["Charges from +3 to −1 were calculated, in a supercell of 120 atoms whose images lie 11.2 Å apart. There, at one mean-value k-point, away from Γ, VASP relaxed 17 defect structures with PBEsol, and then, with r²SCAN, the best at each charge that the defect held. A relaxation stops, often at its first step in the second functional, once it is predicted to gain under 4 meV more in the first or 8 meV in the second, and that gain is counted. One that runs out of steps may have up to 50 meV left. The size correction (after Kumagai and Oba) uses a static permittivity of 11.9 to 15.7 by axis. Of two sites it is on the one that is lowest at a charge of −1, by 0.15 eV in PBEsol. Its other charges were started only there, and on another site its levels may differ.", "VASP then ran HSE06 on four of the defect's structures and on the perfect cell, with the atoms held. Those are the states that were stable in r²SCAN or might become so, and the hybrid hasn't tested any other charge. The valence-band top is the perfect cell's highest level, moved by r²SCAN's step from its k-point to the true top, and the gap of 6.0 eV is HSE06's by our DFT code.", "As the Fermi level rises through the gap, the defect's charge goes from +1 to −1. (+1/−1) lies 1.15 eV above the valence-band top and 4.89 eV below the conduction-band bottom. It takes more than one electron at once (negative U), and there the charge 0 lies 0.19 eV higher.", "Counting from the valence-band top, the study from r²SCAN's energies, in the same gap, has (+1/0) unsettled at 0.68 eV; (0/−1) at 1.53 eV. That study's energy at a charge of 0 isn't plain r²SCAN's, whose self-interaction tends to spread a carrier. The trapped hole's energy is taken from its orbital, as calculated in the same structure without that carrier.", "At a charge of −1, it has 4 O at 1.90 Å, where Al had 4 O at 1.75 Å. At a charge of +1, it has 4 O at 1.83 to 1.93 Å, where Al had 4 O at 1.75 Å, and lies 0.4 Å off the site, and one O atom has moved 1.5 Å off its site, and two O have formed a bond of 1.55 Å.", "At a charge of +1, HSE06 leaves a force of 0.9 eV/Å, net of any in the perfect cell, on an atom, so that state might gain up to some tenths of an eV by relaxing. With self-interaction taken out, the study in r²SCAN traps a hole 1.53 eV from the valence-band top, at a charge of 0. Methods can differ by half an eV or more on such a carrier, even on one structure.", "HSE06 often makes so wide a gap too narrow, by a few tenths of an eV or, in the widest, by over 2 eV, so levels may lie further from one edge or both than is given, and one just inside the true gap may be missed."]}, "run_times": {"this_property": ["Our DFT code, r²SCAN single point (60 atoms, 12 k-points): 19 s on 4 vCPUs (AMD EPYC 9R45).", "Our DFT code, HSE06 single point with band energies (60 atoms, 6 k-points, bands at 1 k-point): 3.1 min on 32 vCPUs (AMD EPYC).", "Our DFT code, r²SCAN single point with band energies (60 atoms, 24 k-points, bands at 4 k-points): 19 s on 16 vCPUs (AMD EPYC).", "Our DFT code, r²SCAN DFPT Γ-point phonons, permittivity and Born charges with their ground state (60 atoms, 12 k-points, further k-points of its own for the field's response): 4.7 min on 16 vCPUs (AMD EPYC).", "pydefect, finite-size charge corrections, 28 runs: 2 to 5 s each on 4 vCPUs, summing to 70 s.", "Its runs, timed or not, include those on the perfect crystal, and the semilocal search for the defect's structures."]}}